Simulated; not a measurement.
{"film": "amorphous In–Ga–Zn oxide (In:Ga:Zn = 2:1:1)", "defect": "two H in an oxygen vacancy", "method": "Plane-wave PAW DFT in VASP 6.6.1, with the potentials In_d, Ga_d_GW, Zn, O and H, at 450 eV, in a periodic amorphous cell of about 72 metal atoms, made self-consistent at the one k-point (¼, ¼, ¼). Each run begins with a rough one in PBEsol, which in a charged cell gives a BRMIX warning, as it starts from neutral atoms. Every run is a single point at a structure that r²SCAN relaxed in our DFT code, in a cell that a learned potential had quenched. A defect's structure is a minimum from a search about one site. It needn't be the lowest there, nor its charge the stable one. The cell has one defect for about 100 O, and a uniform background cancels any charge. Its O are matched to the perfect film's by the least movement, which also names any vacant site, and a distance from the defect is from the nearest of that site and its H. r²SCAN and LAK are meta-GGAs, and HSE06 is a screened hybrid. A quadrupole coupling, as NMR sees it, is C_Q = eQV_zz/h, where V_zz is the largest principal value in size of the electric field gradient at the nucleus, with the atoms at rest and no spin. η is that tensor's asymmetry, from 0 to 1, and near 1 the sign of C_Q means little. Q is 2.85783 for ²H, −25.58 for ¹⁷O, 772 for ¹¹⁵In, 107 for ⁷¹Ga and 122 for ⁶⁷Zn, in mb (Pyykkö, Mol. Phys. 116, 1328, 2018), the last good to 8%. The cores are frozen, so their polarisation is left out. The atoms described are any H, any hydroxyl's O, the nearest metal to any H on metal and, where electrons are trapped, the nearby metal or pair of metals whose spheres gain most s electrons in r²SCAN. Beside an H, those must also match the metals that hold the electrons in our DFT code. If that leaves no O or no metal, the most changed one is added, which is that within 4 Å whose 1s level the defect moves most, up or down. In, Ga and Zn count as bonded to O within 2.65, 2.35 and 2.5 Å, and to H within 2.45, 2.2 and 2.25, and H to O within 1.3.", "film's_making": "The film is modelled by 8 cubic, periodic and stoichiometric cells of 171 atoms, with no surface and no hydrogen of their own. A learned potential cooled each from a melt, at 10 K/ps from 1,900 to 700 K, at no pressure. r²SCAN relaxed the cells to zero pressure, though a cube keeps a shear stress of about 1 GPa, and aged them: it put a vacancy (neutral, and +2) or a proton at each O, or a hydride beside each metal atom, relaxed, undid that and relaxed again, and kept any form that was over 0.04 eV lower with no O–O or metal–metal bond. A wider search can still find lower ones. A sputtered or ALD film isn't made so, and its structure may differ.", "known_errors": "Against PySCF's r²SCAN with all electrons in 11 small molecules, the gradients at In, Ga and Zn were on average 10 to 12% too small with the usual potentials, and 2 to 4% with semicore ones, which free the next s and p shells. With either they were about 4% too small at O, and 3% too large at H. In four cells of amorphous InGaZnO₄, semicore potentials raised In's by 10%, Ga's by 9% and Zn's by 4%. No value here is corrected for that. In five defects' cells with the usual potentials, a cutoff of 600 eV or four k-points moved an element's in r²SCAN by under 1% on average. No larger cell was tried, and no second code has repeated a film.", "lab_check": "Against seven measured couplings of Zn, Ga and O in crystalline oxides and hydroxides, r²SCAN's median miss was 20%, which misses our bar of 15%, LAK's 20% and HSE06's 18%. r²SCAN's were 20 to 26% too small at three Ga, 43% at the one Zn, and up to 17% too large at three O. With semicore potentials, which we tried afterwards, its median miss was 18%. We found none at In or H, or in a film.", "series": "Quadrupole couplings: pairs of H in oxygen vacancies in amorphous In–Ga–Zn oxide (In:Ga:Zn = 2:1:1)", "cell": {"name": "cell 3, site 146", "atoms_with_no_defect": "In36 Ga18 Zn18 O99", "side_Å": 13.0, "film's_density_g/cm³": 6.1}, "charge": "0", "hydrogen_is": "two H on metals", "metals_about_the_vacant_site_in_the_perfect_film": "InGaZn", "atoms_within_4_Å_of_the_defect_or_described_below,_by_their_numbers_in_this_cell,_xyz_in_Å": "the vacant site: -0.32 -0.16 -1.26; H 170: 0.00 0.00 0.00; H 171: 0.03 0.34 -2.23; Zn 64: 1.20 0.03 -1.12; Ga 46: -0.83 -1.30 0.36; In 4: -0.83 1.94 -1.71; O 102: -1.59 -1.98 -1.29; O 141: -0.25 0.01 2.27; O 112: -0.31 2.33 0.40; O 136: -0.94 1.80 -4.01; O 83: 0.07 -1.32 -4.23; O 128: 0.53 -2.40 0.99; Ga 44: -1.23 -2.01 -3.10; O 161: -2.70 1.25 -1.29; O 147: 1.11 2.89 -2.06; Ga 42: 0.89 1.85 -4.40; O 84: 2.33 0.99 -3.67; O 90: 2.24 -1.38 -1.92; In 19: 1.01 1.66 2.11; O 135: 2.84 0.91 -0.62; O 159: -2.48 -1.51 1.17; In 9: 2.21 -1.19 -4.07; Zn 66: -2.02 0.47 -4.95; O 76: -2.72 -1.16 -3.83; In 1: 0.86 -1.63 3.00; O 73: 2.88 0.57 2.06; Zn 70: 1.76 -3.14 -1.61; Zn 62: -3.68 0.28 -2.69; In 34: 3.24 2.34 -2.18; O 131: -1.51 3.92 -2.31", "nuclei": [{"nucleus": "²H of atom 170", "is": "an H on metal", "neighbours_(and_how_many_O_each_metal_has)": "Ga at 1.58 Å (3 O), Zn at 1.65 Å (2 O); nearest O at 2.28 and 2.39 Å; H at 2.25 Å", "C_Q_MHz": {"r²SCAN": 0.089, "LAK": 0.092, "HSE06": 0.092}, "η": {"r²SCAN": 0.26, "LAK": 0.26, "HSE06": 0.27}}, {"nucleus": "²H of atom 171", "is": "an H on metal", "neighbours_(and_how_many_O_each_metal_has)": "Zn at 1.64 Å (2 O), In at 1.89 Å (5 O); nearest O at 2.50 and 2.60 Å; H at 2.25 Å", "C_Q_MHz": {"r²SCAN": 0.047, "LAK": 0.048, "HSE06": 0.049}, "η": {"r²SCAN": 0.7, "LAK": 0.71, "HSE06": 0.71}}, {"nucleus": "¹⁷O of atom 141", "is": "the most changed O within 4 Å", "neighbours_(and_how_many_O_each_metal_has)": "In at 2.09 Å (5 O), In at 2.11 Å (5 O), In at 2.19 Å (6 O); H at 2.28 Å", "from_the_defect_Å": 2.28, "in_the_perfect_film": "Ga at 1.99 Å (5 O), In at 2.12 Å (5 O), In at 2.12 Å (5 O), In at 2.44 Å (6 O)", "moved_from_there_Å": 0.38, "in_the_perfect_film_in_r²SCAN": {"C_Q_MHz": -2.54, "η": 0.72}, "C_Q_MHz": {"r²SCAN": 2.74, "LAK": 2.67, "HSE06": 2.83}, "η": {"r²SCAN": 0.93, "LAK": 0.88, "HSE06": 0.94}}, {"nucleus": "⁷¹Ga of atom 46", "is": "the nearest metal to an H on metal", "neighbours": "O at 1.84, 1.86 and 1.94 Å; H at 1.58 Å; nearest metal Zn at 2.85 Å", "from_the_defect_Å": 1.58, "in_the_perfect_film": "O at 1.84, 1.87, 1.92, 1.99 and 2.21 Å; nearest metal Zn at 2.94 Å", "moved_from_there_Å": 0.23, "in_the_perfect_film_in_r²SCAN": {"C_Q_MHz": -18.6, "η": 0.78}, "C_Q_MHz": {"r²SCAN": -20.7, "LAK": -21.0, "HSE06": -21.3}, "η": {"r²SCAN": 0.93, "LAK": 0.92, "HSE06": 0.93}}, {"nucleus": "⁶⁷Zn of atom 64", "is": "the nearest metal to an H on metal", "neighbours": "O at 1.92 and 1.93 Å; H at 1.64 and 1.65 Å; nearest metal In at 2.85 Å", "from_the_defect_Å": 1.54, "in_the_perfect_film": "O at 1.86, 1.91, 1.98 and 2.11 Å; nearest metal Zn at 2.72 Å", "moved_from_there_Å": 0.55, "in_the_perfect_film_in_r²SCAN": {"C_Q_MHz": -26.0, "η": 0.9}, "C_Q_MHz": {"r²SCAN": 20.3, "LAK": 20.7, "HSE06": -21.0}, "η": {"r²SCAN": 0.99, "LAK": 0.99, "HSE06": 0.97}}], "other_atoms_within_4_Å": {"columns": "the atom (and its neighbours), its distance from the defect in Å, C_Q in MHz in the perfect film in r²SCAN, the same here in r²SCAN, LAK and HSE06, and η here in r²SCAN", "rows": ["In 4 (5 O and 1 H, was 6 O) 1.89 -118 165 165 172 0.85", "O 102 (InGa2, was InGa2Zn) 2.22 3.43 4.93 4.59 5.20 0.62", "O 112 (In4) 2.39 2.43 2.71 2.64 2.77 0.42", "O 136 (InGaZn2, was InGaZn) 2.50 3.47 -2.99 -2.89 -3.04 0.80", "O 83 (In2Ga, was In2Ga2) 2.60 -3.75 -4.09 -3.93 -4.21 0.96", "O 128 (InGaZn, was InGaZn2) 2.65 3.04 4.12 3.88 4.32 0.18", "Ga 44 (4 O) 2.76 26.5 22.5 22.4 23.2 0.70", "O 161 (InGaZn) 2.77 3.73 3.83 3.54 4.01 0.46", "O 147 (In4) 2.78 -1.22 1.30 1.26 1.33 0.84", "Ga 42 (4 O) 2.78 -18.0 -21.7 -22.1 -22.7 0.45", "O 84 (In3Ga, was In2GaZn) 2.79 3.05 4.97 4.77 5.09 0.68", "O 90 (InZn3) 2.82 -1.81 -2.20 -2.17 -2.19 0.57", "In 19 (5 O) 2.87 261 314 312 330 0.41", "O 135 (InGaZn2) 3.04 -3.04 -2.41 -2.30 -2.45 0.56", "O 159 (In2GaZn) 3.13 2.28 2.52 2.46 2.55 0.43", "In 9 (6 O) 3.24 143 193 192 204 0.37", "Zn 66 (4 O) 3.41 -24.2 -24.3 -24.7 -25.3 0.81", "O 76 (GaZn3) 3.52 3.71 3.64 3.52 3.73 0.13", "In 1 (5 O) 3.52 170 -108 -108 -113 0.71", "O 73 (InGa2) 3.59 5.53 5.50 5.14 5.69 0.55", "Zn 70 (4 O) 3.65 22.1 -37.1 -37.3 -39.3 0.57", "Zn 62 (4 O) 3.67 27.0 25.4 25.7 25.8 0.67", "In 34 (6 O) 3.78 139 149 149 158 0.66", "O 131 (In2Zn2) 3.90 2.20 -1.86 -1.81 1.88 1.00"]}, "run_times": ["r²SCAN ground state, with core levels and field gradients, in VASP, 2 runs (171 to 172 atoms): 623 to 663 s each on 16 vCPUs (Intel Xeon).", "LAK ground state, with core levels and field gradients, in VASP (172 atoms): 801 s on 16 vCPUs (AMD EPYC).", "HSE06 ground state, with core levels and field gradients, in VASP (172 atoms): 2,745 s on 16 vCPUs (Intel Xeon)."]}